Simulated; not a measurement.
{"formula": "ZrPtSi", "space_group": "Pnma", "property": "plasma frequency and Fermi velocity", "method": {"name": "r²SCAN", "program": "The DFT code and BoltzTraP2 26.3.1", "known_error": "In our tests on 28 metals, its plasma frequencies missed the measured ones by 13% in the median and were mostly too high, most of all in the magnets Fe and FeSn, at 1.7 and 2.6 times the measured."}, "notes": ["BoltzTraP2 interpolated the bands from 1232 irreducible k-points. The sums over the Fermi surface are at 300 K, without spin–orbit coupling. The plasma frequency is Drude's, unscreened. All electrons are taken to have one mean free path λ, which isn't calculated. Correlations that make electrons heavier are left out."], "caution": "Some of these results are doubtful; see the notes after them.", "structure": {"cell": {"a": 6.629, "b": 3.912, "c": 7.566}, "sites": [["Zr", "4c", 0.024, 0.25, 0.178], ["Pt", "4c", 0.1453, 0.25, 0.5647], ["Si", "4c", 0.2641, 0.25, 0.8785]], "relaxed_in": "r²SCAN", "starting_structure": "a measured one from the Crystallography Open Database"}, "values": {"plasma_frequency_eV": 1.1, "rms_fermi_velocity_1e5_m_per_s": 3.23, "resistivity_times_mean_free_path_1e-16_ohm_m2": 139, "lowest_plasma_frequency_eV": 0.94, "highest_plasma_frequency_eV": 1.3, "resistivity_times_mean_free_path_along_best_axis_1e-16_ohm_m2": 103, "resistivity_times_mean_free_path_along_worst_axis_1e-16_ohm_m2": 174}, "ground_state": {"method": "r²SCAN", "program": "dft", "energy_above_hull_meV_per_atom": 0, "magnetic_order": "none"}, "notes_on_the_results": {"notes": ["The plasma frequency is 1.30 eV along b, 1.02 along c and 0.94 along a, with a root mean square of 1.10.", "The resistivity times λ is 103 × 10⁻¹⁶ Ω m² along b, 163 along c and 174 along a, with a harmonic mean of 139.", "These figures aren't quite converged: between the two densest k-meshes that were used, the lowest, the middle and the highest plasma frequency differ by 0.01, 0.06 and 0.01 eV, and their root mean square by 1%.", "In this method it has few carriers, whose number rests on a slight overlap of the bands, so these figures are only rough."]}, "run_times": {"this_property": ["r²SCAN single point with band energies, 7 runs (12 atoms, 224 k-points): from 8 s (bands at 78 k-points) to 78 s (bands at 1,232 k-points) on 16 vCPUs (AMD EPYC), summing to 3.0 min.", "BoltzTraP2, band interpolation and Boltzmann transport, 4 runs (12 atoms, 6 bands): from 3 s (78 irreducible k-points) to 6 s (1,232 irreducible k-points) on 4 vCPUs (AMD EPYC), summing to 16 s.", "Together these used 49 vCPU-minutes."]}}